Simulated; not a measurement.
{"formula": "Li3TeI", "space_group": "P2_1/m", "property": "electric field gradients and quadrupole couplings", "method": {"name": "r²SCAN+rVV10", "program": "dft", "known_error": "In our tests on 74 crystals, 83 quadrupole couplings of various elements lay typically 10% from the measured ones, and within 25% four times in five, though small ones can be far off."}, "notes": ["The gradients are for atoms at rest. Vzz is the tensor's principal value of largest size. A coupling is the size of eQVzz/h, for the isotope's tabulated quadrupole moment Q (Stone, IAEA, INDC(NDS)-0833, 2021). A site's number counts its element's sites in the structure's order.", "Spin–orbit coupling is left out, which can move the gradients at and beside Te and I. In our tests it moved some heavy elements' by next to nothing, and Bi's in Bi₂Se₃ by over half.", "The remaining notes are on the crystal's structure and ground state.", "The gap in r²SCAN+rVV10 is typically 20 to 30% too narrow, by our tests.", "With spin–orbit coupling a gap in r²SCAN+rVV10 is usually too narrow, so it needn't be nearer the real one than the gap without."], "caution": "Some of these results are doubtful; see the notes after them.", "structure": {"cell": {"a": 7.745, "b": 4.563, "c": 7.972, "beta": 106.61}, "sites": [["Li", "2e", 0.108, 0.25, 0.1303], ["Li", "2e", 0.3682, 0.25, 0.8875], ["Li", "2e", 0.6331, 0.25, 0.6217], ["Te", "2e", 0.7432, 0.25, 0.9757], ["I", "2e", 0.2523, 0.25, 0.5113]], "relaxed_in": "r²SCAN+rVV10", "starting_structure": "a calculated one from the Alexandria database"}, "values": {"sites": {"Li1": {"Vzz_1e21_V_per_m2": 0.086, "asymmetry": 0.16, "isotope": "7Li", "quadrupole_coupling_size_MHz": 0.083, "highest_NQR_line_MHz": 0.042}, "Li2": {"Vzz_1e21_V_per_m2": 0.076, "asymmetry": 0.2, "isotope": "7Li", "quadrupole_coupling_size_MHz": 0.073, "highest_NQR_line_MHz": 0.037}, "Li3": {"Vzz_1e21_V_per_m2": -0.088, "asymmetry": 0.2, "isotope": "7Li", "quadrupole_coupling_size_MHz": 0.085, "highest_NQR_line_MHz": 0.043}, "Te": {"Vzz_1e21_V_per_m2": -1.56, "asymmetry": 0.99}, "I": {"Vzz_1e21_V_per_m2": 4.69, "asymmetry": 0.05, "Vzz_axis": "towards a neighbouring Li", "isotope": "127I", "quadrupole_coupling_size_MHz": 78.0, "highest_NQR_line_MHz": 23.4}}}, "ground_state": {"method": "r²SCAN+rVV10", "program": "dft", "energy_above_hull_meV_per_atom": 37, "magnetic_order": "none"}, "notes_on_the_results": {"notes": ["By Löwdin's projections, I's p orbital along the axis of Vzz holds 1.87 electrons, and the two across it 1.89 each on average. These counts move charge from anions to cations, so they compare only between sites with like neighbours, and to about 0.03 electron. In our tests an imbalance of under 0.2 electron followed the gradient poorly.", "Where the asymmetry is near 1, Vzz's sign and axis say little."]}, "run_times": {"this_property": ["r²SCAN+rVV10 single point with electric field gradients (10 atoms, 144 k-points): 8 s on 16 vCPUs (Intel Xeon).", "r²SCAN+rVV10 single point (10 atoms, 144 k-points): 11 s on 16 vCPUs (Intel Xeon).", "Together these used 5.1 vCPU-minutes."]}}